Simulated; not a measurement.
{"formula": "Pt2Ge3", "space_group": "P2_1/m", "property": "orbital make-up of the electronic states", "method": {"name": "r²SCAN, with Löwdin's projections of the states", "program": "our DFT code", "known_error": "In our tests on 61 crystals, our DFT code and VASP agreed within 0.05 eV on a centre and 1 point on a share nine times in ten, but another choice of orbitals often changes a share by 10 to 60% of itself, and typically moves a centre by 0.1 eV, or by 0.3 for an early metal's d and 0.7 for a metal's p."}, "notes": ["Our DFT code projects the states on free atoms' orbitals, made orthogonal by Löwdin's method, and our own script averages over energy, so counts and shares are approximate.", "A shell's centre is the mean energy of the middle 80% of its filled states, over all its element's atoms, and its marks are the means around their 10% and 90% points. Its count includes its share of the bonds, so a formally empty shell has one too.", "Energies are from the Fermi level, and states are counted down to −12 eV, or −17 for Ge 4s and Ge 4p. A shell may have gaps between its marks, so its centre is a mean and needn't be a level. Weight in a distant band can pull a mark far out, and the centre too.", "Densities of states are of both spins, and are converged to about 5%, except beside narrow peaks and in dips. Those at the Fermi level are averaged over about 0.1 eV, so beside a steep edge they take in its tail.", "The rest of the states lies in shells that aren't named, such as most elements' outer s, or in no orbital, as between the atoms. Most metals' empty p shells aren't projected on, so their neighbours' counts and shares take in part of that weight.", "These states are calculated without spin–orbit coupling, which would split Pt 5d."], "caution": "The crystal's structure or ground state is in some doubt; see the notes after the results.", "structure": {"cell": {"a": 6.16, "b": 3.631, "c": 8.149, "beta": 92.22}, "sites": [["Pt", "2e", 0.1903, 0.25, 0.1696], ["Pt", "2e", 0.3034, 0.25, 0.5206], ["Ge", "2e", 0.5775, 0.25, 0.2811], ["Ge", "2e", 0.8092, 0.25, 0.0361], ["Ge", "2e", 0.9343, 0.25, 0.6356]], "relaxed_in": "r²SCAN", "starting_structure": "a calculated one from the Alexandria database"}, "values": {"filled_shells": {"Pt 5d": {"electrons_per_atom": 8.9, "centre_eV": -4.16, "lower_mark_eV": -6.5, "upper_mark_eV": -2.3}, "Ge 4s": {"electrons_per_atom": 1.5, "centre_eV": -8.82, "lower_mark_eV": -11.4, "upper_mark_eV": -2.7}, "Ge 4p": {"electrons_per_atom": 2.6, "centre_eV": -3.92, "lower_mark_eV": -8.2, "upper_mark_eV": -0.8}}, "states_at_the_fermi_level_per_eV_per_atom": 0.33, "mean_states_per_eV_per_atom_in_ranges_from_the_fermi_level": {"−1.5 to 0 eV": 0.36, "−0.3 to 0 eV": 0.31, "0 to 0.3 eV": 0.32, "0 to 1.5 eV": 0.32}, "shares_at_the_fermi_level_percent": {"Ge 4p": 61, "Pt 5d": 23, "Ge 4s": 9, "the rest": 7}, "states_at_the_fermi_level_per_eV_per_atom_of_its_element": {"Pt 5d": 0.19, "Ge 4s": 0.049, "Ge 4p": 0.33}}, "ground_state": {"method": "r²SCAN", "program": "our DFT code", "energy_above_hull_meV_per_atom": 50, "magnetic_order": "none"}, "notes_on_the_results": {"notes": ["Within 1.5 eV of the Fermi level the density of states, per eV and atom and averaged over about 0.1 eV, is highest (0.47) at −1.30 eV. Within 1.5 eV of the Fermi level it is lowest (0.29) at −0.40 eV.", "The remaining notes are on the crystal's structure and ground state.", "The crystal lies 50 meV per atom above another structure of this formula, one from the Materials Project in space group Pnma."]}, "run_times": {"this_property": ["Our DFT code, r²SCAN single point with density of states (10 atoms, 300 k-points, 1,584-point k-mesh for the density of states): 32 s on 16 vCPUs (AMD EPYC)."]}}